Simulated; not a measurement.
{"formula": "BeSiN2", "space_group": "Pna2_1", "property": "barrier to an ion's migration", "of": {"ion": "Be", "charge": 2, "mechanism": "interstitial", "path": "the easiest that leads in all three directions"}, "method": {"name": "r²SCAN in a supercell, on paths from nudged elastic bands in the learned potential PET-MAD", "program": "The DFT code, with UPET 0.3.1 and ASE 3.30 for the paths", "known_error": "For insulators' own interstitials we have compared only four barriers with measurements, and plain r²SCAN was 0.2 to 0.4 eV too low for F in three fluorites, and 0.06 for Ag in AgBr."}, "notes": ["The barrier is the least energy, above the lowest form of one isolated interstitial, at which the hops that were found join into one network in three directions. The energy to make the interstitial, its binding to other defects, and zero-point motion are left out.", "DFT starts each form from the potential's structure, and can relax it into another, so two forms with one energy in DFT may have become the same.", "Fixed settings of the search for hops, unless a run says otherwise: BFGS relaxes the defect's forms to 0.015 eV/Å or for 150 steps, whichever comes first. A band starts with 5 to 9 images between its ends, and has springs of 1 eV/Å² and the improved tangent. FIRE moves it to 0.3 eV/Å or for 25 steps, and then, with its top image climbing and looser limits for the others, to 0.04 eV/Å or for 80 steps. A band that passes a resting place is split there. A top image that hasn't settled is then moved on its own, by BFGS. A hop is given up if its ends relax to other places, if over 0.12 eV/Å is left on its top image, or if an atom jumps over 2.2 Å between images. In a larger cell BFGS relaxes each form and saddle to 0.01 eV/Å or for 110 steps, with a saddle kept from moving along its band. Any band still running 120 minutes into the search is stopped, and so is any relaxation at 180 minutes.", "Fixed settings of DFT's correction of a hop: it takes up to 10 quasi-Newton steps, which start from the potential's force constants and move no atom over 0.2 Å. They end once the next is predicted to change the energy by under 0.02 eV, or 0.06 after the last that is allowed, and that change is added. A saddle whose first forces reach 0.15 eV/Å (rms) is also tested by a step off it, if any step is left.", "The remaining notes are on the crystal's structure and ground state.", "The gap in r²SCAN is typically 20 to 30% too narrow, by our tests."], "caution": "Some of these results are doubtful; see the notes after them.", "values": {"barrier_in_all_three_directions_eV": 0.41, "hops_calculated_in_DFT": [{"between": "form B and form C", "atoms_move_by_Å": [2.12, 1.19], "saddle_above_the_lowest_form_eV": 0.17}, {"between": "form B and form C", "atoms_move_by_Å": [1.41, 0.81], "saddle_above_the_lowest_form_eV": 0.24}, {"between": "form B and form C", "atoms_move_by_Å": [1.29, 1.19], "saddle_above_the_lowest_form_eV": 0.41}], "energy_above_the_lowest_form_eV": {"form B": 0.0, "form A": 0.0, "form C": 0.04}, "neighbours_of_the_ion_that_moves_farthest": {"at_the_limiting_saddle": "3 N at 1.66 to 1.86 Å, 1 more N at 2.18 Å and 3 Si at 2.19 to 2.46 Å", "nearest_other_atom_there": "Be at 2.01 Å", "nearest_N_there_had_they_not_moved": "1.68 to 1.95 Å"}, "by_the_learned_potential_alone": {"barrier_in_all_three_directions_without_size_correction_eV": 0.54, "energies_along_the_limiting_hop_without_size_correction_eV": [0.09, 0.2, 0.42, 0.54, 0.47, 0.31, 0.18], "limiting_hop_bows_by_Å": 0.2}}, "structure": {"cell": {"a": 4.971, "b": 5.741, "c": 4.673}, "sites": [["Be", "4a", 0.083, 0.1253, 0], ["Si", "4a", 0.0851, 0.6251, -0.0003], ["N", "4a", 0.0847, 0.1281, 0.3795], ["N", "4a", 0.0791, 0.6221, 0.374]], "relaxed_in": "r²SCAN", "starting_structure": "a measured one from the Crystallography Open Database"}, "ground_state": {"method": "r²SCAN", "program": "dft", "energy_above_hull_meV_per_atom": 0, "magnetic_order": "none"}, "notes_on_the_results": {"notes": ["The supercell has 64 atoms and repeats every 8.9 Å, with the crystal's lattice held. The interstitial is made by adding Be²⁺, against a uniform background charge, so no polaron goes with it.", "The potential's own values, the hops' lengths and the neighbours at the saddle come from structures that the learned potential PET-MAD relaxed and DFT didn't. The potential was trained on r²SCAN, and has no notion of charge.", "As the potential relaxes it in this supercell, without DFT, the interstitial can rest in several forms. Form A is at (0.22, 0.87, 0.31), with 3 N at 1.59 to 1.67 Å and 3 Si at 2.13 to 2.40 Å. Form B, which is 0.09 eV higher, is at (0.28, 0.38, 0.24), with 3 N at 1.62 to 1.74 Å and 3 Si at 2.16 to 2.28 Å. Form C, which is 0.18 eV higher, is a pair of Be atoms 1.85 Å apart, in place of one on a site of Be.", "The path passes a resting place that DFT didn't calculate, and that the potential, on a structure that it alone relaxed, puts within 0.14 eV of the lowest form. If DFT had it lower than that form, the barrier would be higher by the difference. For the lowest interstitial, the limiting saddle, 1 of the other forms and 1 of the other saddles, DFT's energy is that of a structure which the potential relaxed and DFT didn't, since DFT's forces on it were already small.", "The barrier isn't corrected for the strain between the defect and its periodic copies, which is often worth 0.1 eV. The potential's correction, from a cell of 256 atoms (13.6 Å), wasn't applied, since the potential is too far from r²SCAN here.", "On the potential's interstitial and saddle, r²SCAN found forces of 0.13 eV/Å (rms), so small that the energy to be gained by relaxing was only estimated.", "No barrier is given for the easiest path, since one candidate hop's saddle wasn't reached or wasn't sought, and the learned potential's rough energy halfway along it leaves open that this hop gives a lower path.", "In the supercell the potential has 0.45 eV for the saddle that limits its own easiest path, and on the same structures, with no atom moved, a second potential, PET-OMat, has 0.38 eV.", "The search follows a limited number of forms and hops, and can miss a lower path. Of 26 candidate hops, 20 were followed to a saddle, and 12 of those proved to be several hops in a row."]}, "run_times": {"this_property": ["The learned potential PET-MAD, relaxations and nudged elastic bands for an interstitial's hops (65 atoms, at least 20 paths, minima and saddles relaxed again with 257 atoms): 38 min on 16 vCPUs (Intel Xeon).", "The learned potential PET-MAD, finite-difference Hessian to precondition DFT's steps, 6 runs (65 atoms): 50 to 59 s each on 4 vCPUs (AMD EPYC), summing to 5.6 min.", "r²SCAN single point, 8 runs (65 atoms, 1 k-point, charged cell): 8 to 11 s each on 4 vCPUs (AMD EPYC), summing to 74 s.", "Together these used 11 vCPU-hours."]}}